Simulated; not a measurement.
{"material": "amorphous In₂O₃", "defect": "interstitial Li", "method": "These results are calculated by density functional theory, in the hybrid HSE06 unless a key names another functional. The film is modelled by 6 periodic cells, with no surface, which were chosen from 8 for a low energy and a wide gap. First the learned potential PET-MAD-S 1.6 quenched them from the melt at about 60 K/ps, with springs to keep hot anions from pairing. r²SCAN then aged each by keeping whichever of over 100 local disturbances lowered it, and r²SCAN+rVV10 relaxed it to zero stress. Plain r²SCAN then relaxed its atoms once more. Each site is a random hollow of a cell. The film only relaxes about the defect, and isn't melted or annealed with it, so an impurity that was there during growth may be bonded otherwise. The search can move the defect by a bond or more, and to another place at each charge. Our plane-wave PAW DFT code relaxed each charge at fixed volume and spin, first in r²SCAN (500 eV) from distorted starts and from the neighbouring charges' structures, and then in HSE06 (450 eV) from the best of those, at the k-point (¼, ¼, ¼), with Γ too for the band edges. Spin–orbit coupling and zero-point motion are left out. Charged cells have Kumagai and Oba's correction, and vertical levels that of Gake et al., both in our own code, with the film's dielectric constants from perturbation theory in r²SCAN, at Γ in one to three of its cells.", "known_error": "In our tests, mostly on vacancies, H and main-group guests in oxides and nitrides, a site's thermodynamic level in HSE06 moved by 0.05 eV in VASP at the same structures (root mean square), by 0.2 in a cell four times as large, and by 0.2 with 60% more starts, which moved a mean of six sites by 0.1. Most hardly moved, and a few by 1 eV or more. Those starts moved HSE06's vertical levels by 0.4 eV, and formation energies in both HSE06 and r²SCAN by 0.2, apart from two sites in Si₃N₄. Where we compared them, HSE06's gaps of such cells lay from about 1.5 eV under measured ones (SiO₂ and AlN) to about 1 over (Nb₂O₅), so whether a level near an edge is in a real film's gap isn't settled.", "check_against_measurements": "In HSE06, eleven vertical levels in amorphous oxides were 0.9 eV from measured absorption, photoemission and detrapping energies (root mean square), which misses our bar of 0.6, though an absorption also has the attraction that these leave out. The error in a change was 1.2 eV, against 2.1 for predicting none. HSE06's thermodynamic levels in two silicate glasses failed against redox potentials in melts: under 80% of pairs were in order, and changes were worse than predicting none. A melt compensates each charge and these cells don't, and the errors follow the defect's charge, by about 1 eV for each unit.", "definitions": "A level is the Fermi level at which two relaxed charges are equal in energy, whatever barrier lies between them. A vertical level keeps the atoms of its first charge, and has no attraction between electron and hole. Each method's edges are its own highest filled and lowest empty levels of the same cell with nothing added. They can be tail states, and they and the film's own traps can lie on the miscoordinated atoms that a fast quench leaves. U is the level at which a charge gains an electron less that at which it loses one. It is given only at sites where every carrier is on or beside the defect, and the spin on the Li changes in both steps with no bond between anions made or broken, so its mean needn't be the difference of the mean levels. A carrier counts as spread if under about half of it lies in a sphere of 15 atoms' volume. So small a cell can't hold a shallow, hydrogen-like state. A state with no unpaired electron is spin-restricted. Each method has its own state of each charge, which is the lowest that it found, except that one with a spread carrier has to be 0.7 eV lower to count, and one with a carrier trapped elsewhere 0.5 eV. Charges that weren't tried can be lower, as the film itself can trap further carriers. A bond is any contact within 0.45 Å of the covalent radii's sum that no third atom bridges at over 80°. Formation energies have the Fermi level at the method's own valence edge, and exchange atoms with bcc Li. They leave out what the glass itself gained, where undoing the defect shows a gain. If the Li held all the change, its formal valence would be the charge. An atom's spin or share is that in its Voronoi cell.", "charges_tried": ["+1", "0"], "site": "4 of 6", "place_angstrom": [10.06, 10.87, 4.73], "the_host_cells_atoms_by_number_of_bonds_in_r2scan": {"In": {"5": 16, "6": 25, "7": 1}, "O": {"3": 15, "4": 48}}, "structure_before_relaxing_made_from_the_r2scan_host": {"lattice_angstrom": [[11.065, -0.025, -0.082], [-0.024, 11.405, -0.085], [-0.082, -0.088, 11.053]], "positions_angstrom": {"In1": [8.84, 1.53, 5.08], "In2": [5.05, 3.74, 8.71], "In3": [10.46, 8.5, 9.75], "In4": [7.04, 4.01, 0.15], "In5": [0.55, 2.25, 2.66], "In6": [8.77, 4.31, 2.78], "In7": [9.03, 1.55, -0.04], "In8": [5.13, 9.48, 7.34], "In9": [0.95, 8.67, 1.76], "In10": [2.78, 7.56, 5.02], "In11": [10.3, 5.1, -0.12], "In12": [3.5, 0.3, 2.47], "In13": [4.04, 6.33, 2.35], "In14": [6.45, 11.08, 4.79], "In15": [0.79, 10.84, 4.86], "In16": [10.57, 0.5, 8.07], "In17": [8.68, 9.42, 6.64], "In18": [0.68, 5.56, 2.95], "In19": [6.05, 3.69, 5.42], "In20": [9.14, 5.66, 5.47], "In21": [1.12, 0.3, 11.08], "In22": [3.44, 1.23, 5.98], "In23": [7.94, 6.73, 8.48], "In24": [7.13, 9.77, 10.16], "In25": [9.36, 10.49, 2.14], "In26": [3.61, 3.4, 1.03], "In27": [8.83, 3.24, 8.22], "In28": [1.51, 9.59, 7.67], "In29": [0.26, 3.2, 5.63], "In30": [6.09, 9.17, 1.9], "In31": [4.16, 6.69, 7.74], "In32": [2.34, 1.89, 8.66], "In33": [6.37, 7.32, 4.93], "In34": [6.74, 1.19, 2.37], "In35": [3.03, 4.42, 5.59], "In36": [4.85, 0.81, 10.42], "In37": [8.91, 7.4, 1.44], "In38": [6.61, 1.07, 7.85], "In39": [2.28, 6.29, -0.33], "In40": [5.52, 6.6, 10.56], "In41": [0.46, 5.95, 7.73], "In42": [3.27, 9.35, 10.58], "O43": [2.46, 5.11, 1.43], "O44": [6.79, 9.26, 5.71], "O45": [5.92, 10.83, 8.83], "O46": [1.77, 0.32, 7.19], "O47": [2.2, 1.81, 1.49], "O48": [1.46, 8.16, 10.7], "O49": [3.85, 5.66, 9.51], "O50": [8.24, 0.14, 3.56], "O51": [5.25, 4.88, 1.05], "O52": [11.07, 9.81, 3.15], "O53": [3.38, 8.84, 8.47], "O54": [11.06, 6.64, 1.18], "O55": [1.44, 3.82, 3.94], "O56": [8.21, 5.45, 1.16], "O57": [10.47, 10.43, 6.42], "O58": [7.01, 3.02, 7.22], "O59": [8.24, 7.32, 6.39], "O60": [6.63, 5.13, 9.47], "O61": [3.58, 2.87, 10.08], "O62": [9.71, 6.15, 3.46], "O63": [7.8, 11.31, 0.62], "O64": [2.48, 11.9, 4.15], "O65": [3.86, 5.81, 4.33], "O66": [0.76, 5.15, 9.63], "O67": [1.99, 7.34, 3.07], "O68": [10.56, 0.79, 1.21], "O69": [7.02, 8.07, 0.27], "O70": [0.31, 10.41, 9.38], "O71": [11.19, 5.28, 5.73], "O72": [10.65, 3.9, 1.74], "O73": [10.04, 2.18, 6.87], "O74": [2.97, 0.06, 9.98], "O75": [0.15, 7.96, 7.95], "O76": [4.93, 11.21, 6.18], "O77": [8.68, 1.02, 8.98], "O78": [7.92, 2.69, 1.58], "O79": [5.33, 7.76, 3.17], "O80": [5.12, 10.16, 11.28], "O81": [4.01, 7.57, 0.57], "O82": [4.88, 1.68, 1.44], "O83": [0.49, 1.75, 9.63], "O84": [9.27, 5.19, 7.66], "O85": [5.41, 10.93, 2.96], "O86": [4.22, 2.85, 4.88], "O87": [8.98, 3.46, 10.27], "O88": [7.91, 0.17, 6.43], "O89": [4.85, 4.81, 6.9], "O90": [4.44, 1.85, 7.85], "O91": [9.27, 6.75, 10.09], "O92": [8.03, 8.84, 2.69], "O93": [10.06, 9.13, 0.68], "O94": [2.37, 6.24, 6.73], "O95": [9.25, 3.55, 4.64], "O96": [10.9, 1.33, 4.36], "O97": [4.63, 7.86, 6.05], "O98": [5.95, 7.7, 8.6], "O99": [6.3, 2.27, 9.95], "O100": [6.77, 1.96, 4.41], "O101": [7.1, 5.35, 4.65], "O102": [8.53, 9.07, 8.74], "O103": [2.01, 3.03, 6.82], "O104": [2.29, 10.34, 1.26], "O105": [1.96, 9.29, 5.66], "Li106": [10.06, 10.87, 4.73]}}, "gap_in_hse06_ev": 2.11, "gap_in_r2scan_ev": 1.12, "levels": [{"charges": "+1/0", "above_valence_edge_in_hse06_ev": null, "below_conduction_edge_in_hse06_ev": null, "notes_on_hse06": ["Here there is no value, as a carrier is spread over the cell at charge 0."]}], "gained_by_the_glass_itself_in_hse06_ev": 0.01, "states_in_hse06": [{"charge": "+1", "unpaired_electrons": 0, "lowest_of_the_charges_tried_at_fermi_levels": "throughout the gap", "formation_energy_in_r2scan_ev": -4.38, "correction_included_in_hse06_ev": 0.16, "bonds_of_the_added_Li": "O at 1.87, O at 2.03, O at 2.15, O at 2.22 Å", "other_minima": [{"uncorrected_energy_over_this_in_hse06_ev": 0.11, "unpaired_electrons": 0}], "unpaired_electrons_tried_in_either_method": [0], "starts": {"HSE06": 2, "r²SCAN": 7}, "largest_force_ev_per_angstrom": 0.026, "relaxed_positions_of_atoms_that_moved_over_0.15_angstrom": {"In3": [10.56, 8.48, 9.63], "In4": [6.96, 4.12, 0.24], "In6": [8.64, 4.52, 2.92], "In7": [8.84, 1.68, 0.09], "In8": [5.06, 9.44, 7.66], "In10": [2.93, 7.58, 4.99], "In12": [3.54, 0.2, 2.3], "In14": [6.66, 10.85, 4.77], "In17": [8.83, 9.29, 6.55], "In18": [0.57, 5.66, 3.06], "In20": [9.13, 5.52, 5.65], "In22": [3.65, 1.0, 5.88], "In24": [7.71, 10.08, 10.09], "In25": [9.35, 10.62, 2.0], "In31": [4.27, 6.56, 7.59], "In34": [6.68, 1.31, 2.53], "In37": [8.71, 7.57, 0.94], "In38": [6.57, 0.91, 7.79], "In40": [5.42, 6.72, 10.47], "In41": [0.63, 5.9, 7.76], "In42": [3.07, 9.43, 10.61], "O44": [7.6, 9.03, 4.91], "O45": [5.97, 10.8, 9.07], "O46": [2.01, 0.28, 7.05], "O52": [10.84, 9.65, 3.16], "O54": [10.8, 6.86, 1.34], "O58": [7.04, 2.9, 7.33], "O59": [8.06, 7.15, 6.45], "O62": [9.68, 6.28, 3.75], "O63": [7.6, 11.49, 0.74], "O64": [2.65, 11.67, 4.07], "O68": [10.49, 0.94, 1.21], "O69": [6.85, 8.36, 0.03], "O71": [11.17, 5.18, 5.87], "O72": [10.58, 4.07, 1.84], "O76": [5.21, 10.99, 6.28], "O77": [8.65, 0.63, 9.24], "O78": [7.82, 2.86, 1.73], "O80": [4.62, 10.37, 11.69], "O88": [7.99, -0.01, 6.49], "O92": [8.09, 8.9, 2.37], "O93": [9.62, 9.5, 0.18], "O97": [4.8, 7.97, 6.04], "O100": [6.8, 1.86, 4.61], "O101": [7.12, 5.22, 4.57], "O102": [8.58, 8.94, 8.57], "O104": [1.97, 10.4, 1.24], "Li106": [9.22, 8.25, 3.72]}}, {"charge": "0", "unpaired_electrons": 1, "carriers": "some spread over the cell", "bonds_of_the_added_Li": "O at 1.87, O at 2.02, O at 2.13, O at 2.21 Å", "atoms_with_most_spin": [{"atom": "In8", "spin": 0.02, "from_the_added_atom_angstrom": 5.8, "bonds": "O at 2.08, O at 2.09, O at 2.16, O at 2.16, O at 2.21 Å"}], "other_minima": [{"uncorrected_energy_over_this_in_hse06_ev": 0.12, "unpaired_electrons": 1}], "unpaired_electrons_tried_in_either_method": [1], "starts": {"HSE06": 3, "r²SCAN": 16}, "largest_force_ev_per_angstrom": 0.01, "relaxed_positions_of_atoms_that_moved_over_0.15_angstrom": {"In3": [10.56, 8.48, 9.63], "In4": [6.96, 4.11, 0.24], "In6": [8.63, 4.52, 2.92], "In7": [8.84, 1.67, 0.09], "In8": [5.06, 9.44, 7.66], "In10": [2.93, 7.58, 4.99], "In12": [3.54, 0.2, 2.3], "In14": [6.67, 10.84, 4.77], "In17": [8.84, 9.28, 6.56], "In18": [0.56, 5.67, 3.08], "In20": [9.13, 5.53, 5.65], "In22": [3.66, 0.99, 5.87], "In24": [7.71, 10.08, 10.09], "In25": [9.35, 10.62, 2.0], "In31": [4.28, 6.56, 7.6], "In34": [6.67, 1.31, 2.53], "In37": [8.71, 7.57, 0.94], "In38": [6.58, 0.91, 7.8], "In40": [5.43, 6.71, 10.48], "In41": [0.62, 5.9, 7.75], "In42": [3.07, 9.43, 10.61], "O44": [7.61, 9.02, 4.9], "O45": [5.96, 10.81, 9.08], "O46": [2.01, 0.29, 7.05], "O52": [10.84, 9.64, 3.16], "O54": [10.81, 6.86, 1.34], "O58": [7.04, 2.91, 7.32], "O59": [8.04, 7.15, 6.45], "O62": [9.67, 6.29, 3.75], "O63": [7.59, 11.49, 0.75], "O64": [2.64, 11.68, 4.06], "O68": [10.49, 0.93, 1.2], "O69": [6.85, 8.35, 0.03], "O72": [10.58, 4.07, 1.85], "O76": [5.21, 10.99, 6.27], "O77": [8.65, 0.61, 9.25], "O78": [7.82, 2.86, 1.73], "O80": [4.62, 10.37, 11.69], "O88": [8.0, -0.01, 6.5], "O90": [4.54, 1.76, 7.78], "O92": [8.09, 8.9, 2.37], "O93": [9.62, 9.5, 0.18], "O97": [4.81, 7.97, 6.04], "O100": [6.8, 1.86, 4.61], "O101": [7.11, 5.21, 4.56], "O102": [8.58, 8.93, 8.57], "O103": [1.98, 3.18, 6.92], "O104": [1.97, 10.39, 1.24], "Li106": [9.21, 8.26, 3.72]}}]}